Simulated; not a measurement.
{"formula": "CaTa4O11", "space_group": "P6_322", "property": "effective masses", "method": {"name": "r²SCAN without spin–orbit coupling or phonons, as the bare bands' conductivity masses, averaged over each edge's carriers at 300 K", "program": "The DFT code and BoltzTraP2 26.3.1"}, "notes": ["A carrier's mass is the harmonic mean over directions.", "The distance to the next band is the least at one k-point, among the states within 0.1 eV of the edge.", "Spin–orbit coupling on its heavy atoms can change the masses markedly.", "Coordinates of k are in the reciprocal axes of the conventional cell.", "The remaining notes are on the crystal's structure and ground state.", "In a wide-gap oxide of Ti, V, Nb, Ta, Mo or W, the gap in r²SCAN is typically 0 to 15% below the measured edge of absorption, by our tests.", "With spin–orbit coupling a gap in r²SCAN is usually too narrow, so it needn't be nearer the real one than the gap without."], "caution": "Some of these results are doubtful; see the notes after them.", "values": {"electron_mass_mₑ": 2.8, "electron_masses_by_direction_mₑ": {"in the ab plane": 12, "along c": 1.1}, "electron_density_of_states_mass_mₑ": 13, "effective_density_of_conduction_states_at_300_K_per_cm3": 1.2e+21, "conduction_bottom_at": "near k = (0.32, 0.32, 0.2)", "distance_to_the_next_conduction_band_eV": 0.0, "hole_mass_mₑ": 3.2, "hole_masses_by_direction_mₑ": {"in the ab plane": 2.5, "along c": 7.6}, "hole_density_of_states_mass_mₑ": 3.7, "effective_density_of_valence_states_at_300_K_per_cm3": 1.8e+20, "valence_top_at": "A", "distance_to_the_next_valence_band_eV": 0.0}, "structure": {"cell": {"a": 6.221, "c": 12.287}, "sites": [["Ca", "2c", "1/3", "2/3", 0.25], ["Ta", "2d", "1/3", "2/3", 0.75], ["Ta", "6g", 0.6415, 0, 0], ["O", "4f", "1/3", "2/3", 0.034], ["O", "6g", 0.2457, 0, 0], ["O", "12i", 0.0545, 0.4343, 0.6557]], "relaxed_in": "r²SCAN", "starting_structure": "a measured one from the Crystallography Open Database"}, "ground_state": {"method": "r²SCAN", "program": "dft", "energy_above_hull_meV_per_atom": 0, "magnetic_order": "none"}, "notes_on_the_results": {"notes": ["Two bands meet at the valence top."], "on_the_method": {"known_error": "We have no test on bands as narrow as its holes', whose masses depend strongly on the functional, and whose real carriers often hop as small polarons, while in our tests the electrons' masses of 12 semiconductors were 8% off HSE06's."}}, "run_times": {"this_property": ["r²SCAN single point with band energies, 6 runs (32 atoms, 32 k-points): from 28 s (bands at 24 k-points) to 2.2 min (bands at 320 k-points) on 16 vCPUs (AMD EPYC), summing to 8.3 min.", "r²SCAN single point with band energies (32 atoms, 32 k-points, bands at 2 k-points): 12 s on 4 vCPUs (AMD EPYC).", "BoltzTraP2, band interpolation and Boltzmann transport (32 atoms, 14 bands, 605 irreducible k-points): 30 s on 4 vCPUs (AMD EPYC).", "Together these used 2.3 vCPU-hours."]}}